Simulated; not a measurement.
{"formula": "Rb2UIBr5", "space_group": "Cm", "property": "relaxed structure and formation energy", "method": {"name": "r²SCAN+U (U = 1 eV on uranium)", "program": "dft", "known_error": "On oxides and halides of Ce and uranium in our tests, it missed measured formation enthalpies by 0.04 eV per atom on average."}, "notes": ["A learned potential took the relaxation's first steps, and DFT finished it. No distortion of lower symmetry was looked for, except any that an order of spins or orbitals brings, so the crystal may be unstable against one.", "The values with spin–orbit coupling rest on a further run, with no atom moved and the spins started along c. All the others leave it out.", "The hull is built from a list of measured and predicted phases of these elements, in the same method. Most of those were relaxed by a learned potential and then loosely by DFT, which in a few left the potential's cell as it was.", "The energies of the metals with a U, and of O₂, F₂ and Cl₂, each have a shift that is fitted to measured formation enthalpies.", "A label such as Rb1 counts that element's sites, in the structure's order.", "Our list of phases has no other structure of this formula, so none was compared.", "The moments on uranium are the spins alone, without the orbital moment, which opposes the spin and is usually as large or larger. The real moments on uranium, and their order, may be quite different, or they may vanish.", "Uranium has no stable isotope, so this crystal is radioactive.", "The formation energy isn't corrected for spin–orbit coupling.", "In our tests on UO₂, CeO₂ and CeF₃, the gap in r²SCAN+U was about 1 to 3 eV too narrow (against the measured gaps in Chen and Kaltsoyannis, J. Phys. Chem. C 126, 11426, 2022; Lukens et al., Chemical Science, 2023; and Itoh et al., Journal of Luminescence, 2009).", "With spin–orbit coupling a gap in r²SCAN+U is usually too narrow, so it needn't be nearer the real one than the gap without.", "r²SCAN+U can choose the wrong magnetic order, or give one to a crystal that really has none."], "caution": "Some of these results are doubtful; see the notes after them.", "structure": {"cell": {"a": 13.94, "b": 7.809, "c": 8.02, "beta": 124.63}, "sites": [["Rb", "2a", 0, 0, 0], ["Rb", "2a", 0.4888, 0, 0.4414], ["U", "2a", 0.2412, 0, 0.7288], ["I", "2a", 0.5015, 0, 0.913], ["Br", "2a", 0.0028, 0, 0.5619], ["Br", "4b", 0.2058, 0.2482, 0.4499], ["Br", "4b", 0.2839, 0.2492, 0.0119]], "relaxed_in": "r²SCAN+U (U = 1 eV on uranium)", "before_relaxation": {"source": "a calculated one from the Alexandria database", "space_group": "I4mm", "cell": {"a": 7.949, "c": 11.781}, "sites": [["Rb", "4b", 0, 0.5, 0], ["U", "2a", 0, 0, 0.2263], ["I", "2a", 0, 0, 0.9676], ["Br", "2a", 0, 0, 0.4637], ["Br", "8c", 0.2464, 0.2464, 0.2201]]}}, "values": {"formation_energy_eV_per_atom": -1.78, "energy_above_hull_meV_per_atom": 8, "band_gap_eV": 1.67, "gap_is_direct": false, "least_direct_gap_eV": 1.72, "density_g_per_cm3": 4.32, "volume_Å3_per_atom": 39.91, "magnetic_order": "ferromagnetic", "kind_of_order_is_decided_in_this_method": false, "net_moment_μB_per_formula_unit": 2.0, "band_gap_with_spin_orbit_eV": 1.47, "dimensions_of_bonding": 3, "is_polar": true, "nearest_neighbours_Å": {"U–Br": 2.78, "U–I": 3.04, "Rb–Br": 3.54}, "neighbours": {"Rb1": "5 Br (1 at 3.54 and 4 at 3.64 Å) and 2 I at 3.97 Å [5 more Br at 4.36 to 4.48 Å]", "Rb2": "6 Br (2 at 3.55, 2 at 3.58 and 2 at 4.00 Å) and 2 I at 3.68 and 4.34 Å [4 more Br at 4.43 to 4.51 Å]", "U": "5 Br (2 at 2.78 and 3 at 2.79 Å) and 1 I at 3.04 Å [UBr₅I octahedron]", "I": "1 U at 3.04 Å and 4 Rb (1 at 3.68, 2 at 3.97 and 1 at 4.34 Å)", "Br1": "1 U at 2.79 Å and 3 Rb (1 at 3.54 and 2 at 4.00 Å)", "Br2 and Br3": "1 U at 2.78 to 2.79 Å and 2 Rb at 3.55 to 3.64 Å"}, "lowest_mixture_of_other_formulas": [{"formula": "Rb2UBr6", "space_group": "P2_1/c", "share_of_atoms": 0.833, "formation_energy_eV_per_atom": -1.859, "structure_is_from": "Alexandria"}, {"formula": "Rb2UI6", "space_group": "P2_1/c", "share_of_atoms": 0.167, "formation_energy_eV_per_atom": -1.43, "structure_is_from": "Alexandria"}], "energy_above_that_mixture_meV_per_atom": 8}, "notes_on_the_results": {"notes": ["Another state ties with parallel spins, which are shown by convention.", "The crystal's relaxation moved far from the starting structure.", "The crystal's relaxation began in space group I4mm with 9 atoms in the primitive cell, and didn't keep that symmetry.", "The formation energy is relative to bcc Rb, uranium's fitted energy, solid I₂ and solid Br₂.", "The magnetic order is undecided, since the lowest states are too close to rank with confidence. The spins lie 7.8 Å or more apart and hardly couple, so they would be paramagnetic at all but the lowest temperatures.", "The gap depends on the order: in r²SCAN+U and on the same k-points, another state, with opposed spins and no net moment, has a gap that is 0.09 eV wider.", "Occupations of the f shells' natural orbitals, out of 1 for each spin, with U = 1 eV on uranium: U, majority 1.00 × 2, 0.16 × 2, 0.07, 0.04 × 2 and minority 0.09 × 2, 0.08, 0.04 × 2, 0.02, 0.00. These 5f orbitals are found without spin–orbit coupling, which would mix them, so the real states are combinations of them.", "The electrons with a U may settle in several states, and this is the lowest that a search found in this cell. The orbitals with a U have less symmetry than the starting structure, and the atoms were free to follow. An order of f orbitals can distort a crystal far more here than it really does.", "The band gap is indirect, from the zone-boundary point k = (0, 0, 0.5) to the zone-boundary point k = (1, 0, −0.5). Both edges of the gap belong to the majority spin. The least direct gap within one spin lies at the zone-boundary point k = (1, 0, −0.5). Here k is in the reciprocal axes of the conventional cell."]}, "run_times": {"relaxation_and_ground_state": ["The learned potential PET-OMat, first guess at the structure, which DFT may not use (9 atoms): 7 s on 4 vCPUs (AMD EPYC).", "r²SCAN+U single point, 19 runs: from 7 s (9 atoms, 3×3×3 k-mesh, light settings) to 2.0 min (9 atoms, 3×3×3 k-mesh, spin-polarised) on 4 vCPUs, summing to 16 min.", "r²SCAN+U single point, 2 runs (18 atoms, spin-polarised, light settings): 35 s (18 k-points) and 43 s (16 k-points) on 16 vCPUs (Intel Xeon).", "r²SCAN+U search for the lowest filling of the orbitals, 3 runs (9 atoms, 2×2×2 k-mesh, spin-polarised, light settings): 64 s to 2.4 min each on 4 vCPUs, summing to 5.8 min.", "r²SCAN+U relaxation (9 atoms, 3×3×3 k-mesh, spin-polarised, 21 steps): 10 min on 4 vCPUs (AMD EPYC).", "r²SCAN+U relaxation, 4 runs (spin-polarised): from 92 s (9 atoms, 128 k-points, 2 steps) to 8.6 min (18 atoms, 64 k-points, 2 steps) on 16 vCPUs, summing to 17 min.", "r²SCAN+U single point with band energies, 3 runs (9 atoms, 128 k-points, spin-polarised): from 26 s (bands at 15 k-points) to 48 s (bands at 30 k-points) on 16 vCPUs, summing to 1.8 min.", "r²SCAN+U single point with band energies (9 atoms, 16 k-points, bands at 14 k-points, spin-polarised): 79 s on 4 vCPUs (Intel Xeon).", "r²SCAN+U+SOC single point with band energies, 2 runs (9 atoms, 16 k-points): 1.8 min (bands at 14 k-points) and 8.6 min (with a search for the band edges over many further k-points) on 16 vCPUs (Intel Xeon).", "Together these used 10 vCPU-hours."]}}